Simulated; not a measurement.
{"formula": "Rh2ZnGa2", "space_group": "P4/mbm", "property": "relaxed structure and formation energy", "method": {"name": "r²SCAN", "program": "dft", "known_error": "On alloys and other crystals with few anions or none in our tests, it missed measured formation enthalpies by 0.05 eV per atom and volumes by 1.5% on average. Its competing phases and elements may have used any of our builds. Put on one zero, their energies agreed within 0.13 meV per atom in nine of ten, but about one magnetic run in fifty ended in another state."}, "notes": ["A learned potential took the relaxation's first steps, and DFT finished it. No distortion of lower symmetry was looked for, except any that an order of spins or orbitals brings, so the crystal may be unstable against one.", "The hull is built from a list of measured and predicted phases of these elements, in the same method. Most of those were relaxed by a learned potential and then loosely by DFT, which in a few left the potential's cell as it was.", "In our tests the cohesive energies of 22 transition metals missed by 0.4 eV per atom on average, and a compound carries its elements' errors in proportion.", "The states at the Fermi level are averaged over about 0.1 eV.", "The formation energy is relative to fcc Rh, hcp Zn and α-Ga.", "Our list of phases has no other structure of this formula, so none was compared."], "structure": {"cell": {"a": 6.991, "c": 2.98}, "sites": [["Rh", "4g", 0.1538, 0.6538, 0], ["Zn", "2a", 0, 0, 0], ["Ga", "4h", 0.3551, 0.8551, 0.5]], "relaxed_in": "r²SCAN", "before_relaxation": {"source": "a calculated one from the Alexandria database", "space_group": "P4/mbm", "cell": {"a": 7.073, "c": 3.007}, "sites": [["Rh", "4g", 0.1528, 0.6528, 0], ["Zn", "2a", 0, 0, 0], ["Ga", "4h", 0.3538, 0.8538, 0.5]]}}, "values": {"formation_energy_eV_per_atom": -0.549, "energy_above_hull_meV_per_atom": 74, "cohesive_energy_eV_per_atom": 4.16, "band_gap_eV": 0.0, "states_at_fermi_level_per_eV_per_atom": 0.35, "unenhanced_sommerfeld_coefficient_mJ_per_K2_per_mol_of_atoms": 0.83, "density_g_per_cm3": 9.37, "volume_Å3_per_atom": 14.56, "magnetic_order": "none", "dimensions_of_bonding": 3, "is_polar": false, "nearest_neighbours_Å": {"Rh–Ga": 2.49, "Rh–Zn": 2.65}, "neighbours": {"Rh": "6 Ga (2 at 2.49 and 4 at 2.57 Å), 2 Zn at 2.65 Å and 3 Rh (2 at 2.98 and 1 at 3.04 Å)", "Zn": "4 Rh at 2.65 Å, 2 Zn at 2.98 Å and 8 Ga at 3.07 Å", "Ga": "6 Rh (2 at 2.49 and 4 at 2.57 Å), 3 Ga (1 at 2.87 and 2 at 2.98 Å) and 4 Zn at 3.07 Å"}, "lowest_mixture_of_other_formulas": [{"formula": "Rh3Ga5", "space_group": "P-1", "share_of_atoms": 0.4, "formation_energy_eV_per_atom": -0.633, "structure_is_from": "the Materials Project"}, {"formula": "Rh4ZnGa3", "space_group": "R-3m", "share_of_atoms": 0.4, "formation_energy_eV_per_atom": -0.732, "structure_is_by_analogy": true}, {"formula": "RhZn3", "space_group": "I4/mmm", "share_of_atoms": 0.2, "formation_energy_eV_per_atom": -0.386, "structure_is_from": "Alexandria"}], "energy_above_that_mixture_meV_per_atom": 74}, "notes_on_the_results": {"notes": ["No lower state came from starting with parallel spins."]}, "run_times": {"relaxation_and_ground_state": ["The learned potential PET-MAD, first guess at the structure, which DFT may not use (10 atoms): 16 s on 4 vCPUs (AMD EPYC).", "r²SCAN single point, 5 runs (10 atoms): from 8 s (72 k-points, spin-polarised) to 17 s (600 k-points) on 4 vCPUs (AMD EPYC), summing to 64 s.", "r²SCAN relaxation (10 atoms, 252 k-points, 5 steps): 20 s on 4 vCPUs (AMD EPYC).", "r²SCAN relaxation (10 atoms, 600 k-points, 4 steps): 10 s on 16 vCPUs (AMD EPYC).", "r²SCAN single point with band energies (10 atoms, 288 k-points, bands at 168 k-points): 12 s on 16 vCPUs (AMD EPYC).", "Together these used 13 vCPU-minutes."]}}